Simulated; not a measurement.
{"material": "amorphous SiO₂/largely crystalline HfO₂ with an oxide layer of 50% Cs and 50% Hg", "family": "dipole layers between amorphous silica and largely crystalline hafnia", "design": {"dopant": "Hg", "codopant": "Cs", "share": 50}, "added_cations_1e14_per_cm2": {"Cs": 3.63, "Hg": 3.63}, "method": "Learned potentials made this structure. NEP89 quenched the two films, and PET-MAD relaxed them, and then, with every mass set to 25 u, melted the middle of the stack at 5000 K, held it at 3200 K for 4.5 ps, cooled it to 1400 K in 9 ps and then to 100 K, and relaxed it. r²SCAN at 500 eV (PAW, Γ point, dipole correction) then relaxed it for up to 12 steps, towards 0.12 eV/Å. Atoms tagged 0 stayed where the potentials put them, and those tagged 2 moved as one body. The undoped stacks' and crystalline oxides' values were calculated beforehand in the DFT code, with the same PAW files. A threshold shift is the vacuum step of a blank, which is the same stack with a layer of HfO₂, less this stack's.", "check_against_measurements": "This method missed its check: for six elements, differences between mean shifts were 0.32 V off, where 0.25 was allowed and predicting no change gives 0.44. That supports a large change's direction, and not its size. The other quantities are unchecked. No measured shift was compared for Cs. No measured shift was compared for Hg.", "limits": "There is no silicon channel, gate metal or fixed charge, and the layer was put at the interface by hand. The potentials have no explicit long-range electrostatics. PET-MAD's energies favour large dipoles more than r²SCAN's do, so it probably exaggerates differences between layers. The slab's free faces can set its gap. The melt's height is fixed by an assumed volume for each oxide, which the added thickness mostly repeats.", "note": "This is one small glass. Its step scatters from glass to glass by 0.6 to 1.2 V, depending on the layer, so only the mean of many is a prediction. A state's shares are as the DFT code divides it among the atoms, and another division would give other shares.", "zero_of_the_shifts": "The blank only adds HfO₂ to HfO₂, which should shift nothing, yet its vacuum step lies 0.26 ± 0.05 V from that of the stack with no layer, for an unknown cause. So the zero of these shifts is unsure by about that much, and those from the blank were mostly more negative than the measured ones.", "threshold_shift_of_all_cells_V": {"mean": -1.656, "standard_error": 0.107, "cells": 99, "mean_from_the_stack_with_no_layer": -1.392}, "r2SCAN": {"vacuum_step_hafnia_less_silica_eV": 1.069, "slab_gap_eV": 2.529, "highest_filled_state_shares": {"O": 0.94, "Si": 0.0, "Hf": 0.04, "Hg": 0.0, "Cs": 0.02}, "lowest_empty_state_shares": {"O": 0.57, "Si": 0.06, "Hf": 0.02, "Hg": 0.34, "Cs": 0.02}, "threshold_shift_V": -2.845, "largest_force_left_eV_per_angstrom": 0.112, "dopants": {"Cs": {"effective_coordination_number": 7.69, "oxygen_bond_angstrom": 3.2, "share_of_its_oxygens_on_Si": 0.58, "share_of_its_oxygens_on_Hf": 0.58}, "Hg": {"effective_coordination_number": 2.25, "oxygen_bond_angstrom": 2.024, "share_of_its_oxygens_on_Si": 0.44, "share_of_its_oxygens_on_Hf": 0.56}}, "Si_O_Si_bridges": 43, "oxygens_on_one_Si": 10, "O_O_bonds": 0}, "structure_from_the_learned_potentials": {"cell_angstrom": [10.5, 10.5, 30.0], "elements": "O O Si O Si Si Si O O O O Si O O O O O O O Si O Si O Si O Si Si O O Si O Si O O O O O Si O O Si O Si Si O O Si O O O O Si Si O O O Si O Si O O O O O O O O Si O Si Si O O O O O Hf O O Hf Hf Hf O O Hf O O O O O Hf O O Hf Hf Hf Hf O O O O O Hf O Hf O O O Hf O O O O O O O Hf Hf Hf Hf Hf O Hf Hf O O O O O O Hf O O Hf O O O Hf O O Hf O O O Hg Cs Cs Hg Hg O O Cs O O O O Cs Hg", "tags": "10101110010010010110101010010010010000111011101000000100111001110110001011212111111121122221121212111121122121122222111111212111111121111221111111111111111111", "positions_angstrom": [[3.659, 1.357, 9.911], [4.858, 1.587, 7.526], [5.012, 6.865, 9.39], [4.294, 5.002, 6.604], [3.268, 5.791, 14.293], [3.463, 2.088, 11.391], [3.256, 5.142, 11.44], [9.667, 4.363, 6.008], [8.791, 8.791, 8.152], [2.179, 1.376, 12.094], [9.619, 6.216, 7.672], [8.195, 3.984, 6.629], [4.364, 5.961, 10.565], [8.882, 0.385, 5.057], [7.023, 5.058, 6.273], [8.173, 5.202, 10.529], [2.601, 3.229, 5.793], [4.752, 1.967, 12.335], [10.133, 3.581, 10.107], [2.325, 1.642, 5.893], [0.934, 8.323, 12.692], [7.65, 1.052, 5.903], [5.924, 8.805, 15.011], [9.894, 7.629, 8.408], [3.492, 9.273, 13.786], [5.708, 5.776, 6.861], [1.197, 8.036, 6.132], [9.95, 6.144, 12.309], [0.794, 8.129, 7.73], [0.125, 5.529, 6.578], [5.816, 8.135, 9.963], [8.999, 10.402, 8.158], [2.305, 1.253, 7.496], [3.699, 4.893, 12.981], [0.942, 1.291, 5.151], [7.701, 0.554, 7.455], [5.988, 5.991, 8.449], [3.509, 1.893, 8.403], [7.069, 10.227, 10.965], [7.888, 7.659, 11.518], [6.551, 8.216, 16.425], [0.524, 9.231, 5.28], [6.636, 8.681, 11.251], [4.839, 8.438, 13.898], [1.73, 6.312, 13.964], [8.339, 3.732, 8.226], [0.964, 6.729, 12.573], [3.242, 3.494, 8.413], [4.696, 9.592, 6.969], [5.389, 7.23, 6.199], [7.774, 2.646, 5.85], [4.857, 0.524, 6.268], [4.173, 8.086, 6.877], [7.706, 2.469, 10.48], [3.883, 7.493, 8.371], [3.593, 0.827, 5.284], [8.573, 3.731, 9.825], [5.629, 8.575, 12.475], [8.975, 6.535, 11.062], [1.544, 5.079, 7.238], [6.196, 0.616, 5.37], [8.986, 1.067, 12.248], [1.918, 6.071, 11.396], [9.957, 7.282, 9.982], [0.556, 6.672, 5.512], [9.204, 0.449, 9.663], [3.27, 5.003, 15.657], [10.387, 0.167, 5.637], [2.803, 8.039, 6.016], [2.924, 4.26, 7.008], [8.179, 0.926, 10.867], [10.269, 0.291, 7.248], [7.6, 6.391, 20.483], [8.469, 1.069, 22.206], [6.124, 4.614, 23.119], [7.475, 6.881, 16.223], [1.849, 6.36, 24.096], [2.556, 6.486, 22.166], [0.542, 1.468, 20.288], [1.682, 10.167, 19.693], [1.756, 4.581, 16.946], [2.172, 1.236, 16.784], [1.652, 0.289, 15.131], [8.492, 8.112, 22.184], [9.534, 1.111, 23.874], [0.572, 5.808, 18.088], [10.265, 9.593, 20.24], [6.122, 1.113, 23.126], [8.32, 2.861, 24.22], [3.178, 8.111, 24.057], [7.012, 6.366, 22.501], [5.039, 6.39, 21.638], [8.991, 1.086, 15.626], [1.849, 9.857, 24.099], [4.094, 8.122, 22.298], [7.012, 2.862, 22.501], [1.99, 2.883, 20.244], [8.318, 6.355, 24.216], [7.651, 9.843, 20.507], [8.618, 0.958, 18.365], [9.307, 8.094, 18.068], [0.488, 4.252, 20.306], [9.536, 4.612, 23.861], [3.109, 1.101, 20.316], [3.328, 8.016, 17.8], [3.174, 1.109, 24.047], [0.097, 2.853, 23.158], [2.967, 6.048, 18.233], [7.012, 9.863, 22.504], [10.058, 8.975, 15.251], [2.324, 8.124, 19.722], [8.317, 9.857, 24.227], [0.096, 6.359, 23.16], [0.096, 9.857, 23.169], [6.121, 8.113, 23.128], [0.809, 4.606, 24.934], [4.114, 4.632, 22.217], [4.081, 1.063, 22.192], [9.026, 4.787, 20.206], [9.243, 6.263, 17.128], [1.608, 8.945, 14.637], [7.388, 9.478, 16.932], [9.534, 8.111, 23.87], [8.889, 8.121, 20.112], [3.176, 4.613, 24.046], [3.06, 10.028, 18.102], [5.102, 2.86, 21.586], [2.621, 9.791, 22.204], [2.314, 3.045, 18.235], [3.075, 3.624, 10.95], [9.286, 10.138, 17.053], [8.439, 4.952, 18.289], [0.809, 1.112, 24.943], [1.669, 6.12, 19.92], [8.483, 4.688, 22.185], [4.448, 6.887, 14.197], [1.418, 2.873, 15.918], [1.848, 2.858, 24.094], [0.808, 8.106, 24.941], [5.065, 9.832, 21.608], [9.09, 0.955, 20.236], [3.102, 4.639, 20.426], [10.22, 6.645, 20.403], [2.643, 2.84, 22.25], [0.603, 2.347, 11.313], [5.529, 4.758, 18.442], [6.787, 4.38, 13.408], [4.295, 1.587, 14.291], [9.542, 3.001, 15.762], [0.692, 0.158, 17.86], [4.105, 1.426, 16.23], [2.287, 9.254, 10.34], [2.303, 7.941, 16.15], [8.034, 2.891, 20.514], [10.228, 4.947, 15.869], [5.277, 7.895, 17.413], [5.699, 0.772, 18.588], [9.372, 10.199, 13.74]]}, "structure_after_r2SCAN": {"cell_angstrom": [10.5, 10.5, 30.0], "elements": "O O Si O Si Si Si O O O O Si O O O O O O O Si O Si O Si O Si Si O O Si O Si O O O O O Si O O Si O Si Si O O Si O O O O Si Si O O O Si O Si O O O O O O O O Si O Si Si O O O O O Hf O O Hf Hf Hf O O Hf O O O O O Hf O O Hf Hf Hf Hf O O O O O Hf O Hf O O O Hf O O O O O O O Hf Hf Hf Hf Hf O Hf Hf O O O O O O Hf O O Hf O O O Hf O O Hf O O O Hg Cs Cs Hg Hg O O Cs O O O O Cs Hg", "tags": "10101110010010010110101010010010010000111011101000000100111001110110001011212111111121122221121212111121122121122222111111212111111121111221111111111111111111", "positions_angstrom": [[3.673, 1.402, 9.918], [4.858, 1.587, 7.526], [5.044, 6.903, 9.4], [4.294, 5.002, 6.604], [3.338, 5.919, 14.397], [3.543, 2.132, 11.421], [3.376, 5.222, 11.57], [9.667, 4.363, 6.008], [8.791, 8.791, 8.152], [2.198, 1.48, 12.08], [9.619, 6.216, 7.672], [8.195, 3.984, 6.629], [4.409, 6.064, 10.617], [8.882, 0.385, 5.057], [7.023, 5.058, 6.273], [8.254, 5.233, 10.532], [2.601, 3.229, 5.793], [4.824, 1.874, 12.324], [10.176, 3.616, 10.004], [2.325, 1.642, 5.893], [1.033, 8.352, 12.874], [7.65, 1.052, 5.903], [5.977, 9.042, 14.94], [9.894, 7.629, 8.408], [3.544, 9.567, 13.728], [5.708, 5.776, 6.861], [1.197, 8.036, 6.132], [10.009, 6.217, 12.351], [0.794, 8.129, 7.73], [0.125, 5.529, 6.578], [5.886, 8.173, 9.923], [8.999, 10.402, 8.158], [2.305, 1.253, 7.496], [3.858, 5.02, 13.106], [0.942, 1.291, 5.151], [7.701, 0.554, 7.455], [5.988, 5.991, 8.449], [3.509, 1.893, 8.403], [7.138, 10.246, 10.988], [7.916, 7.669, 11.53], [6.599, 8.688, 16.444], [0.524, 9.231, 5.28], [6.675, 8.708, 11.246], [4.843, 8.665, 13.879], [1.743, 6.21, 14.092], [8.339, 3.732, 8.226], [1.031, 6.761, 12.733], [3.242, 3.494, 8.413], [4.696, 9.592, 6.969], [5.389, 7.23, 6.199], [7.774, 2.646, 5.85], [4.857, 0.524, 6.268], [4.173, 8.086, 6.877], [7.746, 2.485, 10.443], [3.883, 7.493, 8.371], [3.593, 0.827, 5.284], [8.599, 3.758, 9.826], [5.63, 8.596, 12.439], [9.038, 6.566, 11.088], [1.544, 5.079, 7.238], [6.196, 0.616, 5.37], [9.077, 1.162, 12.209], [2.003, 6.113, 11.542], [9.993, 7.308, 9.982], [0.556, 6.672, 5.512], [9.227, 0.458, 9.648], [3.449, 5.281, 15.832], [10.387, 0.167, 5.637], [2.803, 8.039, 6.016], [2.924, 4.26, 7.008], [8.23, 0.962, 10.871], [10.269, 0.291, 7.248], [7.705, 6.933, 20.626], [8.568, 1.605, 22.331], [6.218, 5.153, 23.256], [7.529, 7.346, 16.343], [1.943, 6.899, 24.232], [2.643, 7.028, 22.277], [0.618, 2.015, 20.343], [1.765, 10.708, 19.789], [1.85, 5.023, 17.096], [2.248, 1.691, 16.835], [1.816, 0.691, 15.181], [8.586, 8.656, 22.316], [9.628, 1.65, 24.01], [0.661, 6.305, 18.156], [10.364, 10.136, 20.352], [6.216, 1.652, 23.263], [8.414, 3.4, 24.357], [3.272, 8.651, 24.194], [7.106, 6.905, 22.637], [5.136, 6.926, 21.781], [9.156, 1.518, 15.675], [1.943, 10.396, 24.236], [4.198, 8.665, 22.446], [7.106, 3.401, 22.638], [2.098, 3.406, 20.379], [8.412, 6.894, 24.353], [7.74, 10.383, 20.634], [8.663, 1.425, 18.47], [9.311, 8.642, 18.188], [0.607, 4.8, 20.42], [9.63, 5.151, 23.997], [3.193, 1.617, 20.439], [3.381, 8.522, 17.892], [3.268, 1.648, 24.183], [0.191, 3.392, 23.294], [3.049, 6.577, 18.361], [7.106, 10.402, 22.641], [10.172, 9.381, 15.366], [2.41, 8.666, 19.816], [8.411, 10.396, 24.363], [0.19, 6.898, 23.297], [0.19, 10.396, 23.305], [6.215, 8.652, 23.264], [0.903, 5.146, 25.07], [4.216, 5.163, 22.365], [4.176, 1.595, 22.341], [9.136, 5.336, 20.36], [9.337, 6.755, 17.289], [1.688, 9.341, 14.712], [7.432, 9.998, 16.813], [9.628, 8.651, 24.006], [8.982, 8.669, 20.263], [3.27, 5.152, 24.182], [3.117, 10.541, 18.164], [5.206, 3.396, 21.713], [2.73, 10.333, 22.351], [2.439, 3.544, 18.353], [3.252, 3.709, 11.038], [9.34, 10.628, 17.178], [8.519, 5.481, 18.452], [0.902, 1.651, 25.079], [1.796, 6.651, 20.083], [8.572, 5.217, 22.319], [4.366, 7.155, 14.235], [1.399, 3.344, 16.08], [1.942, 3.397, 24.23], [0.902, 8.645, 25.077], [5.167, 10.369, 21.741], [9.16, 1.502, 20.356], [3.214, 5.159, 20.557], [10.328, 7.182, 20.494], [2.743, 3.369, 22.382], [0.705, 2.459, 11.203], [5.609, 5.245, 18.634], [7.096, 5.557, 14.096], [4.433, 1.852, 14.325], [9.56, 3.465, 15.827], [0.758, 0.665, 17.916], [4.182, 1.945, 16.26], [2.418, 9.256, 10.56], [2.369, 8.358, 16.212], [8.15, 3.422, 20.634], [10.126, 5.432, 15.931], [5.318, 8.448, 17.44], [5.759, 1.26, 18.684], [9.416, 10.52, 13.855]]}, "run_times": ["melt and quench of 2 cells with the learned potential PET-MAD, 64 runs (158 atoms): 2,548 to 8,130 s each on 4 vCPUs (AMD EPYC, Intel Xeon).", "r²SCAN relaxation, 119 runs (158 atoms): 164 to 1,508 s each on 16 vCPUs (AMD EPYC, Intel Xeon).", "HSE06 single point, 3 runs (158 atoms): 474 to 675 s each on 16 vCPUs (AMD EPYC)."]}